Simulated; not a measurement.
{"formula": "CuGaS2", "space_group": "I-42d", "property": "the electronic and static permittivities, Born charges and optical vibrations at Γ", "method": {"name": "the dielectric response, starting from the crystal as relaxed in r²SCANh", "program": "our DFT code", "run_in": "r²SCANh", "by_quantity": ["birefringence: r²SCANh, of the electrons alone, at long wavelengths; in size", "refractive index: r²SCANh, of the electrons alone, at long wavelengths"], "in_general": "Perturbation theory gives the electronic permittivity and, except in most magnets, the Born charges. Where it can't take the ground state's functional, another stands in. Harmonic vibrations give the ions' part. Against measurements, r²SCAN's electronic permittivity was typically 5% off (HSE06's 2%), at worst 31% high or 66% low, and the top frequency 3%. Across 120 crystals, r²SCAN's static permittivity was typically 4% off below 20, and 21% above. Our DFT code gives the electrons' response and force constants. A repeat uses VASP. Our own scripts take slopes where runs give only forces or Berry phases, impose symmetry and sum rules, find the modes, and apply Gonze and Lee's formulas.", "caveats": ["Our DFT code calculated the response to a field and the vibrations at Γ by perturbation theory in r²SCANh, for the relaxed crystal. The force constants come from a coarser k-mesh than usual, and are corrected by the change that r²SCAN shows between the two. The field's k-mesh was a little too coarse. So the response is corrected by two thirds of the change that r²SCAN shows from that mesh to a converged one, since HSE06's electronic permittivity changed by about that share in our tests."]}, "values": {"electronic_permittivity": 6.65, "static_permittivity": 8.9, "refractive_index": 2.578, "birefringence": 0.007, "lowest_optical_vibration_at_Γ_in_cm⁻¹": 83, "highest_vibration_at_Γ_without_the_longitudinal_shift_in_cm⁻¹": 368, "highest_vibration_at_Γ_with_the_longitudinal_shift_in_cm⁻¹": 399}, "structure": {"cell": {"a": 5.324, "c": 10.495}, "sites": [["Cu", "4a", 0, 0, 0], ["Ga", "4b", 0, 0, 0.5], ["S", "8d", 0.2527, 0.25, 0.125]], "relaxed_in": "r²SCANh", "starting_structure": "a measured one from the Crystallography Open Database"}, "notes_on_the_results": {"notes": ["Our DFT code calculated the response to a field and the vibrations at Γ by perturbation theory in r²SCANh, for the relaxed crystal. The force constants come from a coarser k-mesh than usual, and are corrected by the change that r²SCAN shows between the two. The field's k-mesh was a little too coarse. So the response is corrected by two thirds of the change that r²SCAN shows from that mesh to a converged one, since HSE06's electronic permittivity changed by about that share in our tests. Uncorrected, its mean is 6.45.", "Electronic permittivity ε∞, with the ions held: 6.66 in the plane of a and b and 6.62 along c, with a mean of 6.65. Well below the gap and above the vibrations, the mean gives a refractive index of 2.578, and the birefringence is 0.007, with the lower index for a field along c.", "Born charges in e, as means over directions: Cu +0.69, Ga +2.75, S −1.72 (principal values −2.54, −1.51 and −1.12).", "Static permittivity, with the ions free and the cell held: 8.73 in the plane of a and b and 9.39 along c, with a mean of 8.95. Of the 2.30 that the ions add to the mean, 0.74 comes from the vibration at 332 cm⁻¹ (kinetic energy 66% S and 33% Ga), 0.52 from that at 254 cm⁻¹ (74% S, 15% Cu and 10% Ga) and 0.43 from that at 266 cm⁻¹ (80% S and 15% Cu). The polar vibrations' mean frequency, weighted by what each adds and taken over inverse squares, is 295 cm⁻¹. That leaves out those under 169 cm⁻¹, which together add only 0.08.", "Optical vibrations at Γ, without the longitudinal shift, in cm⁻¹: 83* (×2), 102*, 105, 122* (×2), 169* (×2), 202, 254*, 266* (×2), 295, 315, 332* (×2), 360, 360, 362* (×2), 368*. Those marked * are infrared-active. The lowest one's kinetic energy is 77% Cu and 15% S, and the highest one's 83% S and 17% Ga. With the field that a long polar wave brings, the highest frequency in any direction is 399 cm⁻¹, and that vibration's kinetic energy is 77% S and 23% Ga."]}, "run_times": {"this_calculation": ["Our DFT code, r²SCANh DFPT Γ-point phonons with their ground state (8 atoms, 32 k-points): 4.2 min on 16 vCPUs (Intel Xeon).", "Our DFT code, r²SCAN DFPT Γ-point phonons with their ground state (8 atoms, 32 k-points): 1.8 min on 4 vCPUs (Intel Xeon).", "Our DFT code, r²SCAN DFPT Γ-point phonons with their ground state (8 atoms, 147 k-points): 56 s on 16 vCPUs (AMD EPYC).", "Our DFT code, r²SCANh single point (8 atoms, 75 k-points): 58 s on 16 vCPUs (Intel Xeon).", "Our DFT code, r²SCANh DFPT permittivity and Born charges with their ground state (8 atoms, 75 k-points): 11 min on 16 vCPUs (Intel Xeon).", "Our DFT code, r²SCAN DFPT permittivity and Born charges with their ground state (8 atoms, 75 k-points): 3.3 min on 4 vCPUs (Intel Xeon).", "Our DFT code, r²SCAN DFPT permittivity and Born charges with their ground state (8 atoms, 147 k-points, 960-point k-mesh for the field's response in a reduced basis): 4.9 min on 16 vCPUs (AMD EPYC).", "Together these used 6.3 vCPU-hours."]}}